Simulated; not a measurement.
{"formula": "Eu(SH)Br", "space_group": "P6_3mc", "property": "orbital make-up of the electronic states", "method": {"name": "r²SCAN+rVV10, with Löwdin's projections of the states", "program": "our DFT code", "known_error": "In our tests on 61 crystals, our DFT code and VASP agreed within 0.05 eV on a centre and 1 point on a share nine times in ten, but another choice of orbitals often changes a share by 10 to 60% of itself, and typically moves a centre by 0.1 eV, or by 0.3 for an early metal's d and 0.7 for a metal's p."}, "notes": ["Our DFT code projects the states on free atoms' orbitals, made orthogonal by Löwdin's method, and our own script averages over energy, so counts and shares are approximate.", "A shell's centre is the mean energy of the middle 80% of its filled states, over all its element's atoms, and its marks are the means around their 10% and 90% points. Its count includes its share of the bonds, so a formally empty shell has one too.", "Energies are from the valence-band top, and states are counted down to −12 eV, or −17 for Eu 5d, S 3p and Br 4p. A shell may have gaps between its marks, so its centre is a mean and needn't be a level. Weight in a distant band can pull a mark far out, and the centre too.", "The shares of the highest filled and the lowest empty state are means over any states that are degenerate with them. Those within 0.3 eV can differ, since a flatter band nearby can outweigh that state.", "The rest of the states lies in shells that aren't named, such as most elements' outer s, or in no orbital, as between the atoms. Most metals' empty p shells aren't projected on, so their neighbours' counts and shares take in part of that weight.", "The d shell of Eu is wide enough to take in part of the neighbours' states, so its weight in the filled states can be too high.", "These states are calculated without spin–orbit coupling, which would split Br 4p and Eu 4f.", "The remaining notes are on the crystal's structure and ground state.", "r²SCAN can make the volume of a compound of divalent Eu 5% too small.", "r²SCAN puts europium's filled 4f states too high, so the real gap may be much wider than r²SCAN's.", "r²SCAN+rVV10 can choose the wrong magnetic order, or give one to a crystal that really has none."], "caution": "The crystal's structure or ground state is in some doubt; see the notes after the results.", "values": {"filled_shells": {"Eu 5d": {"electrons_per_atom": 1.2, "centre_eV": null, "lower_mark_eV": null, "upper_mark_eV": -3.5}, "Eu 4f": {"electrons_per_atom": 7.0, "centre_eV": -0.13, "lower_mark_eV": -0.2, "upper_mark_eV": 0.0}, "H 1s": {"electrons_per_atom": 0.5, "centre_eV": -7.24, "lower_mark_eV": -7.4, "upper_mark_eV": -6.3}, "S 3p": {"electrons_per_atom": 4.6, "centre_eV": -4.53, "lower_mark_eV": null, "upper_mark_eV": -3.5}, "Br 4p": {"electrons_per_atom": 5.4, "centre_eV": -4.7, "lower_mark_eV": -5.2, "upper_mark_eV": -3.8}}, "shares_within_0.3_eV_of_the_valence_band_top_percent": {"Eu 4f": 99}, "shares_within_0.3_eV_of_the_conduction_band_bottom_percent": {"Eu 5d": 68, "H 1s": 9, "S 3p": 5, "Eu 4f": 3, "Br 4p": 2, "the rest": 13}, "shares_of_the_highest_filled_state_percent": {"Eu 4f": 96, "Br 4p": 2, "S 3p": 2, "Eu 5d": 1}, "shares_of_the_lowest_empty_state_percent": {"Eu 5d": 69, "H 1s": 8, "S 3p": 5, "Eu 4f": 2, "Br 4p": 1, "the rest": 14}, "other_spins_edge_below_the_valence_band_top_eV": 3.28, "other_spins_edge_above_the_conduction_band_bottom_eV": 0.44, "top_and_bottom_have_opposite_spins": false}, "structure": {"cell": {"a": 4.569, "c": 11.417}, "sites": [["Eu", "2b", "1/3", "2/3", 0], ["H", "2a", 0, 0, 0.2201], ["S", "2a", 0, 0, 0.1025], ["Br", "2b", "1/3", "2/3", 0.3534]], "relaxed_in": "r²SCAN+rVV10", "starting_structure": "a calculated one, made by putting other elements into a structure from the Materials Project or the Crystallography Open Database and relaxing it with the learned potential PET-OMat"}, "ground_state": {"method": "r²SCAN+rVV10", "program": "our DFT code", "energy_above_hull_meV_per_atom": 76, "magnetic_order": "ferromagnetic", "kind_of_order_is_decided_in_this_method": false}, "notes_on_the_results": {"notes": ["Part of Eu 5d lies far down, among the s bands, which pull its lower mark down to −15.8 eV, and can pull its centre too, which comes out at −6.19 eV, so neither is given as a value.", "Part of S 3p lies far down, among the s bands, which pull its lower mark down to −7.3 eV, so that isn't given as a value.", "The remaining notes are on the crystal's structure and ground state.", "The magnetic order is undecided, since the lowest states are too close to rank with confidence.", "The gap depends on the order: in r²SCAN+rVV10 and on the same k-points, another state, with opposed spins and no net moment, has a gap that is 0.10 eV wider."]}, "run_times": {"this_property": ["Our DFT code, r²SCAN+rVV10 single point with density of states (8 atoms, 192 k-points, 980-point k-mesh for the density of states, spin-polarised): 34 s on 16 vCPUs (Intel Xeon)."]}}